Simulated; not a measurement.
{"formula": "La2NiPt3As4", "space_group": "P-4m2", "property": "relaxed structure and formation energy", "method": {"name": "r²SCAN", "program": "our DFT code", "known_error": "On compounds other than oxides and halides in our tests, it missed measured formation enthalpies by 0.06 eV per atom and volumes by 1.6% on average. Its competing phases and elements may have used any of our builds. Put on one zero, their energies agreed within 0.13 meV per atom in nine of ten, but about one magnetic run in fifty ended in another state."}, "notes": ["A learned potential took the relaxation's first steps, and DFT finished it. No distortion of lower symmetry was looked for, except any that an order of spins or orbitals brings, so the crystal may be unstable against one.", "The values with spin–orbit coupling rest on a further run, with no atom moved. All the others leave it out. In our tests on six compounds, our DFT code and VASP differed by 0.01 eV per atom on average in the coupling's effect on the formation energy.", "The hull is built from a list of measured and predicted phases of these elements, in the same method. Most of those were relaxed by a learned potential and then loosely by DFT, which in a few left the potential's cell as it was.", "In our tests the cohesive energies of 22 transition metals missed by 0.4 eV per atom on average, and a compound carries its elements' errors in proportion.", "The states at the Fermi level are averaged over about 0.1 eV.", "A label such as Pt1 counts that element's sites, in the structure's order.", "The formation energy is relative to double hcp La, ferromagnetic fcc Ni, fcc Pt and black As (not its usual form).", "Our list of phases has no other structure of this formula, so none was compared."], "values": {"formation_energy_eV_per_atom": -0.991, "energy_above_hull_meV_per_atom": 75, "cohesive_energy_eV_per_atom": 5.09, "band_gap_eV": 0.0, "states_at_fermi_level_per_eV_per_atom": 0.29, "unenhanced_sommerfeld_coefficient_mJ_per_K2_per_mol_of_atoms": 0.68, "density_g_per_cm3": 10.53, "volume_Å3_per_atom": 19.26, "magnetic_order": "none", "formation_energy_with_spin_orbit_eV_per_atom": -0.977, "band_gap_with_spin_orbit_eV": 0.0, "states_at_fermi_level_with_spin_orbit_per_eV_per_atom": 0.3, "dimensions_of_bonding": 3, "is_polar": false, "nearest_neighbours_Å": {"Pt–As": 2.5, "Ni–As": 2.53, "La–Ni": 3.27}, "neighbours": {"La": "2 Ni at 3.27 Å, 6 Pt (2 at 3.27 and 4 at 3.40 Å) and 8 As (4 at 3.34 and 4 at 3.35 Å) [1 more As at 3.61 Å]", "Ni": "4 As at 2.53 Å, 4 Pt at 3.14 Å and 4 La at 3.27 Å [NiAs₄ tetrahedron, angles 103 to 123°]", "Pt1": "4 As at 2.53 Å, 4 Ni at 3.14 Å and 4 La at 3.27 Å [PtAs₄ tetrahedron, angles 103 to 123°]", "Pt2": "5 As (1 at 2.50 and 4 at 2.51 Å) and 4 La at 3.40 Å [distorted PtAs₅ square pyramid]", "As1 and As2": "4 Pt at 2.51 Å and 4 La at 3.34 Å", "As3": "3 Pt (1 at 2.50 and 2 at 2.53 Å), 2 Ni at 2.53 Å and 4 La at 3.35 Å"}, "shortest_distances_of_other_pairs_Å": {"Pt–Pt": 3.92}, "lowest_mixture_of_other_formulas": [{"formula": "LaPtAs", "space_group": "P6_3/mmc", "share_of_atoms": 0.503, "formation_energy_eV_per_atom": -1.473, "structure_is_by_analogy": true}, {"formula": "PtAs2", "space_group": "Pa-3", "share_of_atoms": 0.249, "formation_energy_eV_per_atom": -0.592, "structure_is_from": "the Materials Project"}, {"formula": "LaNi5As3", "space_group": "Cmcm", "share_of_atoms": 0.18, "formation_energy_eV_per_atom": -0.63, "structure_is_by_analogy": true}, {"formula": "La2Pt8As", "space_group": "Amm2", "share_of_atoms": 0.068, "formation_energy_eV_per_atom": -0.944, "structure_is_by_analogy": true}], "energy_above_that_mixture_meV_per_atom": 75}, "structure": {"cell": {"a": 4.436, "c": 9.785}, "sites": [["La", "2g", 0, 0.5, 0.2449], ["Ni", "1a", 0, 0, 0], ["Pt", "1b", 0.5, 0.5, 0], ["Pt", "2g", 0, 0.5, 0.6202], ["As", "1c", 0.5, 0.5, 0.5], ["As", "1d", 0, 0, 0.5], ["As", "2g", 0, 0.5, 0.876]], "relaxed_in": "r²SCAN", "before_relaxation": {"source": "a calculated one from the Alexandria database", "space_group": "P-4m2", "cell": {"a": 4.445, "c": 9.93}, "sites": [["La", "2g", 0, 0.5, 0.2448], ["Ni", "1a", 0, 0, 0], ["Pt", "1b", 0.5, 0.5, 0], ["Pt", "2g", 0, 0.5, 0.6225], ["As", "1c", 0.5, 0.5, 0.5], ["As", "1d", 0, 0, 0.5], ["As", "2g", 0, 0.5, 0.8757]]}}, "notes_on_the_results": {"notes": ["Through its 8 As, La shares faces with 4 La and 5 Pt, edges with 4 La, 2 Ni and 2 Pt, and corners with 4 La, 4 Ni and 8 Pt. Through its 4 As, Ni shares edges with 4 La and 4 Pt, and corners with 8 La, 4 Ni (Ni–As–Ni 123°) and 4 Pt. Through its 4 As, Pt1 shares edges with 4 La and 4 Ni, and corners with 8 La and 8 Pt (Pt–As–Pt 119 to 123°). Through its 5 As, Pt2 shares faces with 5 La, edges with 4 Pt, and corners with 4 La, 2 Ni and 6 Pt (Pt–As–Pt 119 to 124°).", "The LaNi₅As₃ in the mixture lies 20 meV per atom below a measured form, which is in space group Pnma (COD 7222508).", "No lower state came from starting with parallel or opposed spins.", "Its electrons could fill whole bands, but these overlap the next by at least 1.43 eV."]}, "run_times": {"relaxation_and_ground_state": ["The learned potential PET-OMat, first guess at the structure, which DFT may not use (10 atoms): 11 s on 4 vCPUs (AMD EPYC).", "Our DFT code, r²SCAN single point, 9 runs (10 atoms): from 14 s (192 k-points, light settings) to 34 s (192 k-points, spin-polarised, light settings) on 4 vCPUs (AMD EPYC), summing to 3.3 min.", "Our DFT code, r²SCAN single point, 3 runs (20 atoms, spin-polarised, light settings): from 21 s (100 k-points) to 28 s (128 k-points) on 16 vCPUs (AMD EPYC), summing to 74 s.", "Our DFT code, r²SCAN relaxation (10 atoms, 196 k-points, 5 steps): 28 s on 4 vCPUs (AMD EPYC).", "Our DFT code, r²SCAN relaxation (10 atoms, 486 k-points, 4 steps): 17 s on 16 vCPUs (AMD EPYC).", "Our DFT code, r²SCAN single point with band energies (10 atoms, 256 k-points, bands at 126 k-points): 15 s on 16 vCPUs (AMD EPYC).", "Our DFT code, r²SCAN single point with density of states (10 atoms, 147 k-points, 1,176-point k-mesh for the density of states): 13 s on 16 vCPUs (AMD EPYC).", "Our DFT code, r²SCAN+SOC single point with density of states (10 atoms, 147 k-points, 1,176-point k-mesh for the density of states): 42 s on 16 vCPUs (AMD EPYC).", "Together these used 59 vCPU-minutes."]}}